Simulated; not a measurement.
{"formula": "Fe5ZnAl2", "space_group": "I4/mmm", "property": "Bader charges", "method": {"name": "r²SCAN, with Bader's analysis of the density", "program": "our DFT code", "known_error": "In our tests on over 100 crystals, our DFT code's and VASP's mean charges of an element differed by 0.01 e in the median, and by about 0.3 e at most, in perchlorates, where our DFT code's match a calculation with all the electrons."}, "notes": ["Sites are numbered by element in the order of the structure's list, and are given only where an element's atoms differ by 0.05 e or more.", "A Bader charge is not an oxidation state: in a salt it's usually smaller, and in an alloy it also counts how the atoms share the space.", "Our own script averages the atoms' charges, and gives any maximum of the density on a bond between two like atoms of a non-metal or metalloid to those atoms.", "Electrons between the atoms, as in an electride, count as an atom's unless the density has a maximum there.", "The remaining notes are on the crystal's structure and ground state.", "r²SCAN puts the magnetic metals Cr, Fe and Co too low in energy beside many of their compounds, so one that has been made can seem unstable, most of all where that element is among its competing phases.", "r²SCAN can give a metal moments that are too large, or that the real one lacks, and can choose the wrong order."], "caution": "The crystal's structure or ground state is in some doubt; see the notes after the results.", "structure": {"cell": {"a": 5.989, "c": 5.53}, "sites": [["Fe", "2a", 0, 0, 0], ["Fe", "8f", 0.25, 0.25, 0.25], ["Zn", "2b", 0, 0, 0.5], ["Al", "4c", 0, 0.5, 0]], "relaxed_in": "r²SCAN", "starting_structure": "a calculated one from the Alexandria database"}, "values": {"mean_charges_e": {"Fe": -0.5, "Zn": -0.09, "Al": 1.3}, "charges_of_unlike_sites_e": {"Fe1": 0.02, "Fe2": -0.63}, "mean_basin_volumes_Å3": {"Fe": 14.2, "Zn": 12.3, "Al": 8.1}}, "ground_state": {"method": "r²SCAN", "program": "our DFT code", "energy_above_hull_meV_per_atom": 125, "magnetic_order": "ferromagnetic"}, "notes_on_the_results": {"notes": ["The remaining notes are on the crystal's structure and ground state.", "Started from a learned potential's guess instead, DFT relaxes the crystal into another form, with space group I4/mmm and 12.44 Å³ per atom, which is 81 meV per atom lower, and which the energy above the hull doesn't count."]}, "run_times": {"this_property": ["Our DFT code, r²SCAN single point with Bader charges (8 atoms, 864 k-points, spin-polarised): 86 s on 4 vCPUs (Intel Xeon)."]}}